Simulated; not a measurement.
{"formula": "C14H9BrN2", "space_group": "P2_1", "property": "effective masses", "method": {"name": "r²SCAN+rVV10 without spin–orbit coupling or phonons, as the bare bands' conductivity masses, averaged over each edge's carriers at 300 K", "program": "The DFT code and BoltzTraP2 26.3.1"}, "notes": ["A carrier's mass is the harmonic mean over directions.", "The distance to the next band is the least at one k-point, among the states within 0.1 eV of the edge.", "Values are capped at 50 mₑ. A heavier mass is only rough, and the interpolation's noise can make it far too light.", "Coordinates of k are in the reciprocal axes of the conventional cell.", "The remaining notes are on the crystal's structure and ground state.", "In a crystal of molecules, the gap in r²SCAN+rVV10 was typically 35 to 45% narrower than by G₀W₀ in our tests."], "values": {"electron_mass_mₑ": 14, "electron_masses_by_direction_mₑ": {"along b": 5.8, "at 5° from the normal to the bc plane": 26, "at 5° from c": "over 50"}, "electron_density_of_states_mass_mₑ": 16, "effective_density_of_conduction_states_at_300_K_per_cm3": 1.5e+21, "conduction_bottom_at": "near k = (0, 0.43, 0.08)", "distance_to_the_next_conduction_band_eV": 0.0, "hole_mass_mₑ": 3.1, "hole_masses_by_direction_mₑ": {"at 17° from the normal to the bc plane": 1.7, "along b": 3.3, "at 17° from c": 20}, "hole_density_of_states_mass_mₑ": 6.2, "effective_density_of_valence_states_at_300_K_per_cm3": 3.9e+20, "valence_top_at": "near k = (0, 0.2, 0)", "distance_to_the_next_valence_band_eV": 0.0}, "structure": {"cell": {"a": 9.373, "b": 4.894, "c": 12.175, "beta": 105.65}, "sites": [["C", "2a", 0.0299, 0, 0.3806], ["C", "2a", 0.0422, 0.2519, 0.8224], ["C", "2a", 0.0864, 0.1164, 0.9284], ["C", "2a", 0.1007, 0.0722, 0.2944], ["C", "2a", 0.1104, 0.1791, 0.7353], ["C", "2a", 0.1933, 0.9176, 0.9472], ["C", "2a", 0.216, 0.2855, 0.3137], ["C", "2a", 0.2192, 0.9723, 0.7549], ["C", "2a", 0.2569, 0.4379, 0.415], ["C", "2a", 0.2587, 0.8477, 0.8597], ["C", "2a", 0.2876, 0.3397, 0.2288], ["C", "2a", 0.3654, 0.6387, 0.4299], ["C", "2a", 0.395, 0.541, 0.244], ["C", "2a", 0.4346, 0.692, 0.3445], ["H", "2a", 0.0353, 0.1699, 0.9954], ["H", "2a", 0.0593, 0.1021, 0.463], ["H", "2a", 0.2045, 0.4022, 0.483], ["H", "2a", 0.2263, 0.8135, 0.0288], ["H", "2a", 0.2579, 0.2213, 0.1509], ["H", "2a", 0.27, 0.9199, 0.6877], ["H", "2a", 0.396, 0.7559, 0.5084], ["H", "2a", 0.4492, 0.5785, 0.1771], ["H", "2a", 0.4818, 0.3503, 0.6442], ["N", "2a", 0.0632, 0.9479, 0.1943], ["N", "2a", 0.0723, 0.3106, 0.6333], ["Br", "2a", 0.406, 0.5714, 0.8921]], "relaxed_in": "r²SCAN+rVV10", "starting_structure": "a measured one from the Crystallography Open Database"}, "ground_state": {"method": "r²SCAN+rVV10", "program": "dft", "energy_above_hull_meV_per_atom": 266, "magnetic_order": "none"}, "notes_on_the_results": {"notes": ["Electrons, whose edge lies at a point near k = (0, 0.43, 0.08): 5.82 mₑ along b, 26.0 at 5° from the normal to the bc plane and 110 at 5° from c, with a harmonic mean of 13.7. Their density-of-states mass, with all bands and valleys, is 15.6 mₑ. At the edge's own wavevector, the next band lies 0.03 eV higher. Among the states within 0.1 eV of the edge, that vertical distance falls to zero.", "The remaining notes are on the crystal's structure and ground state.", "Its volume ends 6% smaller than in the measured structure from which it began. The calculation leaves out thermal and zero-point expansion."], "on_the_method": {"known_error": "We have no test on crystals of molecules or on bands as narrow as its electrons' and holes', whose masses depend strongly on the functional, and whose real carriers often hop as small polarons."}}, "run_times": {"this_property": ["r²SCAN+rVV10 single point with band energies, 6 runs (52 atoms, 18 k-points): from 8 s (bands at 2 k-points) to 2.1 min (bands at 320 k-points) on 16 vCPUs (AMD EPYC), summing to 7.1 min.", "BoltzTraP2, band interpolation and Boltzmann transport (52 atoms, 6 bands, 498 irreducible k-points): 3 s on 4 vCPUs (Intel Xeon).", "Together these used 1.9 vCPU-hours."]}}